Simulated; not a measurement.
{"formula": "Ba3Zn", "space_group": "P4/mmm", "property": "orbital make-up of the electronic states", "method": {"name": "r²SCAN, with Löwdin's projections of the states", "program": "our DFT code", "known_error": "In our tests on 61 crystals, our DFT code and VASP agreed within 0.05 eV on a centre and 1 point on a share nine times in ten, but another choice of orbitals often changes a share by 10 to 60% of itself, and typically moves a centre by 0.1 eV, or by 0.3 for an early metal's d and 0.7 for a metal's p."}, "notes": ["Our DFT code projects the states on free atoms' orbitals, made orthogonal by Löwdin's method, and our own script averages over energy, so counts and shares are approximate.", "The remaining notes are on the crystal's structure and ground state.", "r²SCAN can give a metal moments that are too large, or that the real one lacks, and can choose the wrong order."], "caution": "The crystal's structure or ground state is in some doubt; see the notes after the results.", "values": {"filled_shells": null, "shares_at_the_fermi_level_percent": null}, "structure": {"cell": {"a": 4.205, "c": 11.154}, "sites": [["Ba", "1a", 0, 0, 0], ["Ba", "2h", 0.5, 0.5, 0.3304], ["Zn", "1b", 0, 0, 0.5]], "relaxed_in": "r²SCAN", "starting_structure": "a calculated one from the Alexandria database"}, "ground_state": {"method": "r²SCAN", "program": "our DFT code", "energy_above_hull_meV_per_atom": 14, "magnetic_order": "ferromagnetic", "kind_of_order_is_decided_in_this_method": false}, "notes_on_the_results": {"notes": ["A run for this analysis departs from the ground state's: a moment differs by 0.15 μB. So one of the two isn't converged, or they are in different states. For that reason its figures, which follow, don't count as the crystal's values. Filled states per atom, of the shells that this analysis covers, with their centre, and in brackets their mean energies around the 10% and the 90% mark: Ba 5p, 6.0 electrons at −14.54 eV (−14.93 to −14.17); Zn 3d, 10.0 electrons at −7.18 eV (−7.22 to −7.14). Energies are from the Fermi level, and states are counted down to −17 eV. A shell may have gaps between its marks, and a little weight in a distant band can pull either one far out.", "A run for this analysis departs from the ground state's: a moment differs by 0.15 μB. So one of the two isn't converged, or they are in different states. For that reason its figures, which follow, don't count as the crystal's values. States at the Fermi level, per eV and per atom of each element: Ba 5d 0.910 and Zn 3d 0.006. So the states there are 76% Ba 5d and 24% in other orbitals. The d shell of Ba is wide enough to take in part of its neighbours' states, so its share can be too high. All the states, of both spins, per eV and atom: 0.899 at the Fermi level. Below it they average 1.085 over 0.3 eV and 0.910 over 1.5 eV, and above it 1.248 and 1.369. Within 1.5 eV of the Fermi level, and averaged over about 0.1 eV, that density is highest (1.63) at +0.55 eV. It is lowest (0.27) at the lower end of that range.", "The remaining notes are on the crystal's structure and ground state.", "The magnetic order is undecided, since a rougher run with opposed spins, which are slight within the atomic spheres, ended near or below parallel spins and wasn't followed up."]}, "run_times": {"this_property": ["Our DFT code, r²SCAN single point with density of states, 8 runs (4 atoms, 1,536-point k-mesh for the density of states, spin-polarised): from 26 s (324 k-points) to 67 s (845 k-points) on 16 vCPUs, summing to 5.9 min.", "Of these, the runs added for the analysis of the shells (methods run: r²SCAN) used 48 vCPU-minutes.", "Of these, the runs added for the analysis of the Fermi level (methods run: r²SCAN) used 46 vCPU-minutes.", "A calculation may also rest on runs that weren't added for it."]}}